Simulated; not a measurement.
{"formula": "PaU4O10", "space_group": "I4/m", "property": "orbital make-up of the electronic states", "method": {"name": "r²SCAN+U (U = 1 eV on uranium), with Löwdin's projections of the states", "program": "dft", "known_error": "We haven't tested it with a U on an f shell, and without a U another choice of orbitals often changes a share by 10 to 60% of itself, and typically moves a centre by 0.1 eV, or by 0.3 for an early metal's d and 0.7 for a metal's p."}, "notes": ["The DFT code projects the states on free atoms' orbitals, made orthogonal by Löwdin's method, and our own script averages over energy, so counts and shares are approximate.", "A shell's centre is the mean energy of the middle 80% of its filled states, over all its element's atoms, and its marks are the means around their 10% and 90% points. Its count includes its share of the bonds, so a formally empty shell has one too.", "What a shell has below the lowest energy that is counted, as in the 2s bands of N, O and F, is left out, so its count can be short.", "Energies are from the Fermi level, and states are counted down to −12 eV. A shell may have gaps between its marks, so its centre is a mean and needn't be a level. Weight in a distant band can pull a mark far out, and the centre too.", "The U lowers the filled states of the shell that it acts on and raises the empty ones, so these figures depend on its size.", "In reality the 5f states of Pa and U are much changed by spin–orbit coupling and by correlation, which are left out, so their figures are only a rough guide.", "Densities of states are of both spins, and are converged to about 5%, except beside narrow peaks and in dips. Those at the Fermi level are averaged over about 0.1 eV, so beside a steep edge they take in its tail.", "The rest of the states lies in shells that aren't named, such as most elements' outer s, or in no orbital, as between the atoms. Most metals' empty p shells aren't projected on, so their neighbours' counts and shares take in part of that weight.", "The d shells of Pa and U are wide enough to take in part of the neighbours' states, so their weight in the filled states and at the Fermi level can be too high.", "The remaining notes are on the crystal's structure and ground state.", "Few compounds of Pa have been made, so a missing competing phase is likelier than usual.", "The ground state's moments on uranium are the spins alone, without the orbital moments that spin–orbit coupling brings. The real moments on uranium, and their order, may be quite different, or they may vanish.", "r²SCAN+U can choose the wrong magnetic order, or give one to a crystal that really has none."], "caution": "The crystal's structure or ground state is in some doubt; see the notes after the results.", "structure": {"cell": {"a": 8.644, "c": 5.506}, "sites": [["Pa", "2a", 0, 0, 0], ["U", "8h", 0.201, 0.4011, 0], ["O", "4d", 0, 0.5, 0.25], ["O", "16i", 0.1031, 0.1912, 0.2444]], "relaxed_in": "r²SCAN+U (U = 1 eV on uranium)", "starting_structure": "a calculated one from the Alexandria database"}, "values": {"filled_shells": {"Pa 6d": {"electrons_per_atom": 1.5, "centre_eV": -6.65, "lower_mark_eV": -7.5, "upper_mark_eV": -5.1}, "Pa 5f": {"electrons_per_atom": 1.5, "centre_eV": -4.73, "lower_mark_eV": -6.4, "upper_mark_eV": -1.3}, "U 6d": {"electrons_per_atom": 1.3, "centre_eV": -6.31, "lower_mark_eV": -7.4, "upper_mark_eV": -4.7}, "U 5f": {"electrons_per_atom": 2.8, "centre_eV": -1.95, "lower_mark_eV": -5.3, "upper_mark_eV": -0.7}, "O 2p": {"electrons_per_atom": 4.7, "centre_eV": -5.45, "lower_mark_eV": -7.0, "upper_mark_eV": -4.1}}, "states_at_the_fermi_level_per_eV_per_atom": 0.27, "mean_states_per_eV_per_atom_in_ranges_from_the_fermi_level": {"−1.5 to 0 eV": 0.39, "−0.3 to 0 eV": 0.2, "0 to 0.3 eV": 0.39, "0 to 1.5 eV": 1.04}, "shares_at_the_fermi_level_percent": {"U 5f": 85, "Pa 5f": 7, "O 2p": 4, "U 6d": 3, "the rest": 1}, "states_at_the_fermi_level_per_eV_per_atom_of_its_element": {"Pa 6d": 0.009, "Pa 5f": 0.3, "U 6d": 0.027, "U 5f": 0.87, "O 2p": 0.016}}, "ground_state": {"method": "r²SCAN+U", "program": "dft", "energy_above_hull_meV_per_atom": 7, "magnetic_order": "ferromagnetic"}, "notes_on_the_results": {"notes": ["Within 1.5 eV of the Fermi level the density of states, per eV and atom and averaged over about 0.1 eV, is highest (2.35) at +0.75 eV. It stays above half of that from +0.48 to +0.88 eV. Unaveraged, it is under 0.002, as in a gap or a very light band, from about −0.84 to −0.39 eV.", "The remaining notes are on the crystal's structure and ground state.", "The electrons with a U may settle in several states, and this is the lowest that a search found in this cell.", "r²SCAN puts the filled 5f levels of protactinium too high and the empty ones too low, which can close a gap, and then makes its magnetic order unreliable. Such salts are usually insulators, so the real crystal may well have a gap."]}, "run_times": {"this_property": ["r²SCAN+U single point with density of states (15 atoms, 8×8×8 k-mesh, 14×14×14 k-mesh for the density of states, spin-polarised): 2.5 min on 16 vCPUs (Intel Xeon)."]}}